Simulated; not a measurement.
{"formula": "Li3Ni4Ge4", "space_group": "I-43m", "property": "optical response and colour of a metal", "method": {"name": "r²SCAN", "program": "dft", "known_error": "In our tests on 21 metals, its reflectance near 633 nm missed the measured one by 4 percentage points in the median, but by 19 to 28 in copper, TiN and AuAl₂, and in an earlier test by 38 in VN."}, "notes": ["The spectrum is that of independent particles, without local fields or spin–orbit coupling. The free electrons' damping isn't calculated, but taken as 0.1 eV. The transitions between bands are smeared by 0.1 eV, and their lifetimes, which would smooth peaks and dips, are left out.", "A reflectance is a flat surface's at normal incidence, and the colour is that of its mirror reflection in daylight. They and ε are means over polarisations. The film is free-standing and has that mean ε, and the sunlight is AM1.5G. The sphere is far smaller than the wavelength, and a value for a range is a mean over photon energy. The dip is the lowest clear local minimum from 390 to 750 nm, and its place is only rough.", "The lowest plasmon is taken as the first energy at which ε₁ rises through zero with an ε₂ under 2, or under 5 if that zero is sharp. The strongest peak of energy loss can lie far higher. Over 8 eV ε₁ often grazes zero, so the plasmon can be many eV wide, and another zero could have counted. Its energy hasn't been tested against measurement."], "structure": {"cell": {"a": 7.032}, "sites": [["Li", "6b", 0, 0.5, 0.5], ["Ni", "8c", 0.1275, 0.1275, 0.1275], ["Ge", "8c", 0.3081, 0.3081, 0.3081]], "relaxed_in": "r²SCAN", "starting_structure": "a calculated one from the Alexandria database"}, "values": {"unscreened_plasma_energy_of_free_electrons_eV": 3.6, "lowest_plasmon_eV": 14.79, "interband_onset_eV": null, "reflectance_percent": {"450 nm": 54, "550 nm": 53, "633 nm": 43, "650 nm": 44}, "permittivity_at_633_nm": {"ε1": 5.6, "ε2": 14}, "dip_in_reflectance": {"wavelength_nm": 630, "reflectance_percent": 43}, "interband_ε2": {"0.5 eV": 48, "0.75 eV": 40, "1 eV": 24, "1.25 eV": 18, "1.5 eV": 13, "2 eV": 15, "3 eV": 10, "5 eV": 5.5}, "colour_CIELAB": {"L*": 77, "a*": -8, "b*": -2, "C*": 8}, "sunlight_absorbed_by_an_opaque_piece_percent": 45, "daylight_through_a_10_nm_film_percent": 23, "absorption_of_a_small_sphere_in_water_um2_per_um3": {"400 to 700 nm": 17, "700 to 1350 nm": 8.0}, "mean_interband_ε2_from_800_to_2500_nm": 27}, "ground_state": {"method": "r²SCAN", "program": "dft", "energy_above_hull_meV_per_atom": 33, "magnetic_order": "none"}, "notes_on_the_results": {"notes": ["The mean ε₁ first rises through zero at 1.48 eV, but with an ε₂ of 14 that is too damped to count as a plasmon. The lowest zero that is sharp, or has little loss, is the plasmon at 14.79 eV.", "Up to 8 eV, the mean ε₂ of the transitions between bands has a local peak of 22 at 2.3 eV. It is already over 1 at 0.3 eV, the lowest energy that is looked at, so no onset is given. A clear window, in which it stays under 1 just above the plasmon, is looked for only where the plasmon lies under 5 eV.", "Between 0.5 and 5 eV, a small sphere of it in water absorbs with its most prominent peak at 1.88 eV, where its cross-section for each volume is 11 μm² per μm³ and ε is 3.9 + 14i. By 5 eV that cross-section has risen further, to 88. The sphere's plasmon needs ε₁ near −3.5 and a small ε₂."]}, "run_times": {"this_property": ["r²SCAN single point with independent-particle optics (11 atoms, 7×7×7 k-mesh, 143 bands, k·p interpolation between the k-points): 79 s on 4 vCPUs (Intel Xeon)."]}}